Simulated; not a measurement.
{"formula": "Sr3Mn2CmO8", "space_group": "Amm2", "property": "relaxed structure and formation energy", "method": {"name": "r²SCAN+U (U = 1.7 eV on Mn)", "program": "dft", "known_error": "On oxides and halides with a U in our tests, it missed measured formation enthalpies by 0.03 eV per atom and volumes by 1% on average."}, "notes": ["DFT took every step of the relaxation. No distortion of lower symmetry was looked for, except any that an order of spins or orbitals brings, so the crystal may be unstable against one.", "The values with spin–orbit coupling rest on a further run, with no atom moved and the spins started along c. All the others leave it out. With Pa to Cm we haven't tested the coupling's effect on the formation energy against measurement, and it can differ much between functionals and between programs.", "The hull is built from a list of measured and predicted phases of these elements, in the same method. Most of those were relaxed by a learned potential and then loosely by DFT, which in a few left the potential's cell as it was.", "The energies of the metals with a U, and of O₂, F₂ and Cl₂, each have a shift that is fitted to measured formation enthalpies.", "The density takes Cm's mass number as 247.", "The states at the Fermi level are averaged over about 0.1 eV.", "A label such as Sr1 counts that element's sites, in the structure's order.", "Our list of phases has no other structure of this formula, so none was compared.", "Nearly all the compounds of Cm from which the hull is built are copies of like elements' compounds, so a missing competing phase is likelier than usual.", "Curium has no stable isotope, so this crystal is radioactive.", "r²SCAN+U can choose the wrong magnetic order, or give one to a crystal that really has none."], "caution": "Some of these results are doubtful; see the notes after them.", "values": {"formation_energy_eV_per_atom": -2.861, "energy_above_hull_meV_per_atom": 0, "band_gap_eV": 0.0, "states_at_fermi_level_per_eV_per_atom": 0.05, "unenhanced_sommerfeld_coefficient_mJ_per_K2_per_mol_of_atoms": 0.11, "density_g_per_cm3": 6.8, "volume_Å3_per_atom": 13.04, "magnetic_order": "ferrimagnetic", "kind_of_order_is_decided_in_this_method": false, "net_moment_μB_per_formula_unit": 0.0, "formation_energy_with_spin_orbit_eV_per_atom": -2.855, "band_gap_with_spin_orbit_eV": 0.0, "states_at_fermi_level_with_spin_orbit_per_eV_per_atom": 0.05, "dimensions_of_bonding": 3, "is_polar": true, "nearest_neighbours_Å": {"Mn–O": 1.91, "Cm–O": 2.38, "Sr–O": 2.42}, "neighbours": {"Sr1, Sr2 and Sr3": "9 O at 2.42 to 2.75 Å", "Mn1 and Mn2": "6 O at 1.91 to 2.06 Å [MnO₆ octahedron]", "Cm": "9 O (1 at 2.38, 4 at 2.49 and 4 at 2.74 Å)", "O1": "1 Mn at 1.91 Å and 5 Sr (1 at 2.43, 2 at 2.73 and 2 at 2.74 Å)", "O2 and O3": "1 Mn at 1.95 to 1.97 Å, 3 Sr (1 at 2.42 to 2.43 and 2 at 2.74 Å) and 2 Cm at 2.74 Å", "O4": "1 Mn at 2.06 Å, 1 Cm at 2.38 Å and 4 Sr (2 at 2.74 and 2 at 2.75 Å)", "O5": "2 Mn at 1.93 and 1.94 Å (175° apart), 1 Cm at 2.49 Å and 3 Sr (2 at 2.62 and 1 at 2.66 Å)"}, "shortest_distances_of_other_pairs_Å": {"Mn–Cm": 3.21, "Sr–Mn": 3.23, "Sr–Cm": 3.45, "Sr–Sr": 3.5, "Mn–Mn": 3.86}, "lowest_mixture_of_other_formulas": [{"formula": "Sr6Mn3O11", "space_group": "Immm", "share_of_atoms": 0.429, "formation_energy_eV_per_atom": -2.765, "structure_is_from": "our own calculations"}, {"formula": "Sr2MnO4", "space_group": "I4/mmm", "share_of_atoms": 0.25, "formation_energy_eV_per_atom": -2.74, "structure_is_from": "the Materials Project"}, {"formula": "SrMn3Cm2O9", "space_group": "Pnma", "share_of_atoms": 0.214, "formation_energy_eV_per_atom": -2.782, "structure_is_by_analogy": true}, {"formula": "Cm2O3", "space_group": "Ia-3", "share_of_atoms": 0.107, "formation_energy_eV_per_atom": -3.588, "structure_is_by_analogy": true}], "energy_above_that_mixture_meV_per_atom": -11}, "structure": {"cell": {"a": 5.46, "b": 5.458, "c": 12.248}, "sites": [["Sr", "2a", 0, 0, 0], ["Sr", "2a", 0, 0, 0.2861], ["Sr", "2b", 0.5, 0, 0.4969], ["Mn", "2a", 0, 0, 0.6409], ["Mn", "2b", 0.5, 0, 0.1405], ["Cm", "2b", 0.5, 0, 0.7787], ["O", "2a", 0, 0, 0.4848], ["O", "2a", 0, 0, 0.8018], ["O", "2b", 0.5, 0, 0.2995], ["O", "2b", 0.5, 0, 0.9727], ["O", "8f", 0.2565, 0.2448, 0.6459]], "relaxed_in": "r²SCAN+U (U = 1.7 eV on Mn)", "before_relaxation": {"source": "a guess, made by putting other elements into another crystal's structure, with its cell estimated from like compounds, by learned potentials and a fit to DFT's volumes", "space_group": "Amm2", "cell": {"a": 5.441, "b": 5.432, "c": 12.18}, "sites": [["Sr", "2a", 0, 0, 0], ["Sr", "2a", 0, 0, 0.2864], ["Sr", "2b", 0.5, 0, 0.4965], ["Mn", "2a", 0, 0, 0.6417], ["Mn", "2b", 0.5, 0, 0.1413], ["Cm", "2b", 0.5, 0, 0.7776], ["O", "2a", 0, 0, 0.4855], ["O", "2a", 0, 0, 0.8021], ["O", "2b", 0.5, 0, 0.2993], ["O", "2b", 0.5, 0, 0.9693], ["O", "8f", 0.2578, 0.2441, 0.6466]]}}, "notes_on_the_results": {"notes": ["Another order lies about as low in the rougher runs, and the net moment is small, so the kind of order isn't decided.", "Through its 9 O, Sr1 shares faces with 5 Sr and 4 Mn, edges with 2 Sr and 2 Cm, and corners with 4 Sr, 1 Mn and 4 Cm. Through its 9 O, Sr2 shares faces with 1 Sr, 4 Mn and 4 Cm, edges with 4 Sr, and corners with 8 Sr and 1 Mn. Through its 9 O, Sr3 shares faces with 4 Sr, 4 Mn and 1 Cm, edges with 2 Sr and 2 Cm, and corners with 8 Sr and 1 Mn. Through its 6 O, Mn1 shares faces with 6 Sr and 2 Cm, and corners with 2 Sr and 4 Mn (Mn–O–Mn 175°). Through its 6 O, Mn2 shares faces with 6 Sr and 2 Cm, and corners with 1 Sr, 4 Mn (Mn–O–Mn 175°) and 1 Cm. Through its 9 O, Cm shares faces with 5 Sr and 4 Mn, edges with 4 Sr, and corners with 4 Sr, 1 Mn and 4 Cm.", "The formation energy is relative to fcc Sr (ferromagnetic in r²SCAN, unlike the real metal; the moments lower that metal by about 8 meV per Sr atom), Mn's fitted energy, antiferromagnetic distorted double hcp Cm and O₂'s fitted energy.", "The relaxed crystal is itself among the listed phases, one built by analogy with a form of Sr₃NdMn₂O₈.", "Occupations of the d shells' natural orbitals, out of 1 for each spin, with U = 1.7 eV on Mn: Mn1, majority 1.00 × 2, 0.99, 0.71, 0.54 and minority 0.27, 0.22, 0.11 × 2, 0.10; Mn2, majority 1.00 × 2, 0.99, 0.70, 0.57 and minority 0.25, 0.23, 0.10 × 3.", "The electrons with a U may settle in several states, and this is the lowest that a search found in this cell.", "The crystal comes out as a metal with its U, which suits insulators: a U favours moments, and an order of charges or orbitals that would open a gap can be missed."]}, "run_times": {"relaxation_and_ground_state": ["r²SCAN+U single point, 14 runs (14 atoms, spin-polarised): from 27 s (36 k-points, light settings) to 2.1 min (144 k-points, light settings) on 4 vCPUs (Intel Xeon), summing to 16 min.", "r²SCAN+U single point, 18 runs (spin-polarised): from 20 s (28 atoms, 72 k-points, light settings) to 2.5 min (28 atoms, 96 k-points, light settings) on 16 vCPUs, summing to 23 min.", "r²SCAN+U search for the lowest filling of the orbitals, 2 runs (14 atoms, 3×3×3 k-mesh, spin-polarised, light settings): 25 to 87 s each on 4 vCPUs (Intel Xeon).", "r²SCAN+U relaxation (14 atoms, 200 k-points, spin-polarised, 7 steps): 5.3 min on 16 vCPUs (Intel Xeon).", "r²SCAN+U single point with band energies, 2 runs (14 atoms, 480 k-points, spin-polarised): 44 s (bands at 11 k-points) and 2.7 min (bands at 207 k-points) on 16 vCPUs.", "r²SCAN+U single point with density of states (14 atoms, 162 k-points, 1,296-point k-mesh for the density of states, spin-polarised): 82 s on 16 vCPUs (Intel Xeon).", "r²SCAN+U+SOC single point with density of states (14 atoms, 162 k-points, 1,296-point k-mesh for the density of states): 6.6 min on 16 vCPUs (Intel Xeon).", "Together these used 12 vCPU-hours."]}}